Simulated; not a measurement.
{"formula": "CuVO3", "space_group": "R-3", "property": "point defect", "of": {"defect": "Si on V's site"}, "method": {"name": "r²SCAN supercell at one k-point, searched from several starting structures in PBEsol, relaxed in VASP, given its energies by single points in our DFT code, corrected for its size, and set against HSE06's band edges", "program": "VASP 6.6.1 for the supercells' structures, with our DFT code for their energies, our DFT code for the band edges and the permittivity, and pydefect 0.10.1 for the correction", "known_error": "Twenty-four acceptors' levels were 0.26 eV from measured ones on average, and mostly too deep; formation energies were 0.5 eV off for Schottky and Frenkel pairs, nearly all in halides, and a like calculation of neutral oxygen vacancies was 0.8 eV off. All those tests but the oxygen vacancies' had VASP's energies for the supercells, and not our DFT code's. The cells weren't relaxed again in our DFT code, which would usually change the energies only slightly."}, "notes": ["Charges from +1 to −1 were calculated, in a supercell of 80 atoms whose images lie 9.9 Å apart. There, at one mean-value k-point, away from Γ, VASP relaxed seven defect structures with PBEsol, and then, with r²SCAN, the best at each charge that the defect held. A relaxation stops, often at its first step in the second functional, once it is predicted to gain under 4 meV more in the first or 8 meV in the second, and that gain is counted. One that runs out of steps may have up to 50 meV left. The size correction (after Kumagai and Oba) uses a static permittivity of 17 to 46 by axis.", "O₂ is taken as no richer than at 1000 K and 1 bar, and all else is at 0 K.", "Only the nearest neighbours are listed, so longer bonds may be left out.", "The remaining notes are on the crystal's structure and ground state.", "r²SCAN puts Cu's and Ag's filled d levels too high, so such a compound's gap is typically 0.8 to 1.5 eV too narrow, and can close."], "caution": "Some of these results are doubtful; see the notes after them.", "values": {"host_band_gap_eV": 1.45, "stable_charges": [0, -1], "transition_levels": [{"charges": "0/-1", "above_valence_band_eV": 0.1, "below_conduction_band_eV": 1.36}], "formation_energy_with_fermi_level_at_valence_band_top_eV": {"0": 2.26, "-1": 2.36}, "formation_energy_with_fermi_level_in_mid_gap_eV": 1.63, "growth_for_these_energies": {"favours_the_defect": "most", "chemical_potentials_from_elements_at_0_K_eV": {"Si": -5.87, "V": -4.79}, "in_equilibrium_with": ["elemental Cu", "solid Cu₂V₂O₇ from the Materials Project", "solid SiO₂ from the Materials Project"]}, "unpaired_electrons": {"0": 1, "-1": 0}}, "structure": {"cell": {"a": 4.929, "c": 14.059}, "sites": [["Cu", "6c", 0, 0, 0.1415], ["V", "6c", 0, 0, 0.3552], ["O", "18f", 0.0078, 0.37, 0.9237]], "relaxed_in": "r²SCAN", "starting_structure": "a calculated one from the Materials Project"}, "ground_state": {"method": "r²SCAN", "program": "our DFT code", "energy_above_hull_meV_per_atom": 0, "magnetic_order": "none"}, "notes_on_the_results": {"notes": ["Aligned by the mean electrostatic potential, HSE06's valence-band top lies 0.66 eV below r²SCAN's, and its conduction-band bottom 0.09 eV above r²SCAN's, whose gap is 0.71 eV with the supercell's settings. Unless it is said below, a deep level stays put while those edges move, so its depth changes by that edge's shift.", "The formation energies and levels are from single points in our DFT code with r²SCAN, at the same k-point, on the structures that VASP relaxed: the perfect cell's and the defect's at charges of +1, 0 and −1. The elements' energies are our DFT code's too, as the chemical potentials are. The structures, the spins and the orbitals that decide which states count are VASP's. So are r²SCAN's own gap and band edges above.", "At a charge of 0 the hole has a wide orbital made of the band's own states, so that hole's energy is counted from the valence-band top, and moves with it from r²SCAN to HSE06.", "At a charge of −1, it has 6 O at 1.74 to 1.88 Å, where V had 6 O at 1.77 to 2.07 Å. At a charge of 0, with one unpaired electron, it has 6 O at 1.74 to 1.88 Å, where V had 6 O at 1.77 to 2.07 Å.", "With the Fermi level at the valence-band top, the formation energy is 2.36 eV at a charge of +1. By these runs that charge is never stable, and in a larger cell the defect may not keep it."]}, "run_times": {"this_property": ["Our DFT code, r²SCAN single point, 5 runs: from 5 s (10 atoms, 98 k-points) to 81 s (80 atoms, 1 k-point, spin-polarised) on 4 vCPUs, summing to 3.3 min.", "Our DFT code, HSE06 single point with band energies (10 atoms, 196 k-points, bands at 6 k-points): 85 s on 16 vCPUs (AMD EPYC).", "Our DFT code, r²SCAN single point with band energies (10 atoms, 200 k-points, bands at 4 k-points): 5 s on 4 vCPUs (AMD EPYC).", "Our DFT code, r²SCAN DFPT Γ-point phonons, permittivity and Born charges with their ground state (10 atoms, 432 k-points, further k-points of its own for the field's response): 3.4 min on 4 vCPUs (Intel Xeon Platinum 8259CL).", "pydefect, finite-size charge corrections, 6 runs: 2 to 3 s each on 4 vCPUs, summing to 16 s.", "Its runs, timed or not, include those on the perfect crystal, and any on an element, but not those behind its hull of competing phases."]}}